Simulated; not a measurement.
{"formula": "ZnIBr", "space_group": "Ima2", "property": "refractive index and optical absorption", "method": {"name": "r²SCAN+rVV10 by independent particles, moved to HSE06's gap, without excitons, local fields, phonons or spin–orbit coupling", "program": "dft", "known_error": "In our tests on 54 crystals with direct gaps over 1.2 eV, it missed the refractive index measured below the gap by 3% on average, while Abbe numbers were about a quarter too high, and absorption near the edge was often only half the measured."}, "notes": ["Local fields would lower the index and the absorption most for light polarised perpendicular to its chains. If p, d or f levels of I form a band edge, spin–orbit coupling mixes them, which can shrink the spread between polarisations.", "The onsets rest on HSE06's gap, which is too narrow in such halides, and leave out excitons, which lower a real edge and so take back part of that error. In our tests on five, that gap lay from 1.5 eV under the measured edge of absorption to 0.3 above it.", "The remaining notes are on the crystal's structure and ground state.", "The gap of a halide in r²SCAN+rVV10 is typically 25 to 35% too narrow, by our tests.", "With spin–orbit coupling a gap in r²SCAN+rVV10 is usually too narrow, so it needn't be nearer the real one than the gap without."], "caution": "Some of these results are doubtful; see the notes after them.", "structure": {"cell": {"a": 6.373, "b": 5.994, "c": 10.757}, "sites": [["Zn", "4a", 0, 0, 0], ["I", "4b", 0.25, 0.2476, 0.3695], ["Br", "4b", 0.25, 0.7175, 0.6219]], "relaxed_in": "r²SCAN+rVV10", "starting_structure": "a calculated one from the Alexandria database"}, "values": {"refractive_index_at_long_wavelengths": 1.94, "electronic_permittivity": 3.77, "refractive_index_at_589_nm": 2.0, "refractive_index_at_589_nm_by_polarisation": {"along a": 2.05, "along b": 1.98, "along c": 1.96}, "birefringence_at_long_wavelengths": 0.08, "birefringence_at_589_nm": 0.088, "abbe_number": 24, "onset_of_direct_absorption_at_1_per_μm_eV": 4.59, "onset_above_band_gap_eV": 0.07, "onset_of_direct_absorption_at_10_per_μm_eV": 5.03, "direct_absorption_at_589_nm_per_μm": 0, "efficiency_of_an_ideal_solar_cell_0.5_μm_thick_by_direct_absorption_percent": 0.0}, "ground_state": {"method": "r²SCAN+rVV10", "program": "dft", "energy_above_hull_meV_per_atom": 31, "magnetic_order": "none"}, "notes_on_the_results": {"notes": ["Every transition is moved up by 0.65 eV, which makes the least direct gap 4.52 eV, as in HSE06. That is also its band gap.", "The transition across r²SCAN+rVV10's least direct gap, at Γ, is allowed: its Kane energy 2|p|²/m is 2.59 eV, as a mean over polarisations (0.00 along a, 7.8 along b and 0.00 along c). Another strong transition lies only 0.07 eV higher, and isn't counted.", "Some polarisation reaches 1 per μm at 4.53 eV, and at 4.80 eV all of them do, a spread of 0.26 eV. By axis, it is first reached at 4.80 eV along a, 4.53 eV along b and 4.59 eV along c.", "Up to 12 eV, the mean ε₂, smoothed by 0.1 eV, has peaks of 4.5 at 6.0 eV and 6.5 at 8.6 eV.", "Spin–orbit coupling, which is left out, narrows the least direct gap by 0.28 eV, and may move the onsets by as much.", "The remaining notes are on the crystal's structure and ground state.", "The crystal's relaxation began in space group C2 with 6 atoms in the primitive cell, and ended within 0.03 Å of the higher symmetry of space group Ima2."]}, "run_times": {"this_property": ["HSE06 single point with band energies (6 atoms, 36 k-points, bands at 5 k-points): 19 s on 16 vCPUs (Intel Xeon).", "r²SCAN+rVV10 single point with independent-particle optics (6 atoms, 75 k-points, 72 bands, k·p interpolation between the k-points): 77 s on 4 vCPUs (Intel Xeon).", "r²SCAN+rVV10 single point with independent-particle optics (6 atoms, 75 k-points, 1 k-point for the optics, 18 empty bands): 72 s on 4 vCPUs (Intel Xeon).", "Together these used 15 vCPU-minutes."]}}